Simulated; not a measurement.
{"formula": "BiFeO3", "space_group": "R3m", "property": "piezoelectric response", "method": {"name": "PBEsol+U (U = 3.5 eV on Fe), from the Berry phases and stresses of strained cells, the Born charges and the vibrations at Γ, at 0 K, in its magnetic order", "program": "dft", "known_error": "In our tests of r²SCAN on three crystals like wurtzite, d₃₃ was 2 to 20% from the measured one, and a soft crystal's coefficients, or those whose electrons' and atoms' parts largely cancel, can be much further off; none of those tests was in PBEsol+U."}, "notes": ["The coefficients are the independent ones of one domain, in Voigt's notation, with x along a and y in the plane of a and b. e is for a held strain, and d for a free crystal.", "The values leave out spin–orbit coupling.", "The remaining notes are on the crystal's structure and ground state.", "A real form can lie above another if it is made at high pressure or temperature. DFT can also misrank two forms, as r²SCAN puts rutile above anatase, and hcp Co above bcc.", "In our tests on oxides, the gap in r²SCAN with a U missed measured ones by 0.5 eV on average, and was about as often too wide as too narrow.", "r²SCAN+U can choose the wrong magnetic order, or give one to a crystal that really has none."], "caution": "Some of these results are doubtful; see the notes after them.", "structure": {"cell": {"a": 5.626, "c": 7.113}, "sites": [["Bi", "3a", 0, 0, 0], ["Fe", "3a", 0, 0, 0.4245], ["O", "9b", 0.1575, 0.8425, 0.2181]], "relaxed_in": "r²SCAN+U (U = 2.5 eV on Fe)", "starting_structure": "a calculated one from the Materials Project"}, "values": {"largest_longitudinal_e_C_per_m2": 4.34, "largest_longitudinal_d_pC_per_N": null, "largest_shear_d_pC_per_N": null, "size_of_hydrostatic_d_pC_per_N": 18.3, "largest_longitudinal_g_mV_m_per_N": 210, "largest_thickness_coupling_k2_percent": 39.7, "largest_shear_thickness_coupling_k2_percent": 88.9, "largest_clamped_film_e31f_C_per_m2": 14.0, "largest_harvesting_figure_GPa": 103, "e_C_per_m2": {"e15": 3.45, "e22": -1.15, "e31": 1.87, "e33": 1.75}, "d_pC_per_N": null, "elastic_constants_GPa": {"C11": 196, "C12": 92.7, "C13": 47.1, "C33": 160, "C44": 12.6, "C14": -21.8}}, "ground_state": {"method": "r²SCAN+U", "program": "dft", "energy_above_hull_meV_per_atom": 23, "magnetic_order": "antiferromagnetic"}, "notes_on_the_results": {"notes": ["Perturbation theory here doesn't take r²SCAN+U with spin, so the crystal was relaxed again in PBEsol+U, with a U of 3.5 eV on Fe. These results are for that crystal, and the structure that is given is the one from which it began. The new cell is 1.5% smaller, and its gap on the k-mesh is 2.04 eV. Part of any difference from a crystal whose values are in another functional is then the functional's.", "Strain coefficients, for a free crystal, as calculated but too unsure to count: d₁₅ = 1140, d₂₂ = −251, d₃₁ = 5.2 and d₃₃ = 7.9 pC/N.", "The longitudinal e is largest in size along (x, y, z) = (0.00, −0.81, 0.58), at +4.34 C/m². Of that, −0.22 comes from the electrons with the atoms held, and +4.56 from the atoms' shifts.", "A plate's most nearly longitudinal thickness vibration has a coupling k² of up to 39.7%, with the plate's normal along (x, y, z) = (0.00, −0.72, 0.70). Along it, the static permittivity with the cell held is 29.0, and the stiffness against stretching is 103 GPa. A shear thickness vibration's k² is up to 88.9%, with the normal along a.", "In a film that its substrate holds in the plane, the transverse coefficient e₃₁,f, which is the charge on its faces for a stretch in the plane, is up to 14.03 C/m² in size, with the film's normal along (x, y, z) = (0.71, 0.71, 0.00). The harvesting figure e₃₁,f²/ε is up to 103 GPa, with the normal along (x, y, z) = (0.00, −1.00, 0.01), where the film's relative permittivity is 182.", "The strain coefficients d are too unsure to count one by one, since together they would change by more than a quarter with C₁₁, C₂₂, … C₆₆ each 1 GPa stiffer and the vibrations stiffer by their likely error. Most of that change comes from the elastic constants. So stiffened, the largest longitudinal d would be 344 pC/N and the largest shear coefficient would be 716 pC/N. A plate's largest voltage coefficient g is less sensitive, and is 210 mV m/N in size, with the field along (x, y, z) = (0.00, −0.52, 0.86). The hydrostatic coefficient, which is the polarisation that an equal pressure on all sides gives, is less sensitive, and is 18.3 pC/N in size. For a field along the polar axis, in whichever sense gives the larger result, the least of the three principal strain coefficients is 5.2 pC/N, so the crystal swells in every direction.", "Those oversensitive figures came out as follows: the largest longitudinal d 593.8 pC/N and the largest shear coefficient 1245.7 pC/N.", "The remaining notes are on the crystal's structure and ground state.", "Another structure of this formula, a measured one (COD 2102909) in space group R3c, lies 20 meV per atom below the crystal."]}, "run_times": {"this_property": ["PBEsol+U single point, 2 runs (10 atoms, spin-polarised): 9 s (4×4×4 k-mesh) and 17 s (7×7×7 k-mesh) on 4 vCPUs (AMD EPYC).", "PBEsol+U relaxation (10 atoms, 4×4×4 k-mesh, spin-polarised, 7 steps): 24 s on 4 vCPUs (AMD EPYC).", "PBEsol+U single point with band energies, 2 runs (10 atoms, 7×7×7 k-mesh, spin-polarised): 26 s (bands at 17 k-points) and 33 s (bands at 61 k-points) on 4 vCPUs (AMD EPYC).", "PBEsol+U DFPT Γ-point phonons, permittivity and Born charges with their ground state (10 atoms, 5×5×5 k-mesh, 6×6×6 k-mesh for the field's response in a reduced basis, spin-polarised): 2.2 min on 16 vCPUs (AMD EPYC).", "PBEsol+U single point with Berry-phase polarisation, 5 runs (10 atoms, 5×5×5 k-mesh, spin-polarised): 24 to 42 s each on 4 vCPUs (AMD EPYC), summing to 3.1 min.", "Together these used 56 vCPU-minutes."]}}